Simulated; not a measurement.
{"material": "amorphous Hf₅₀Lu₃₀La₁₂Si₈ oxide", "nominal_atomic_percent": {"Hf": 17.92, "La": 4.3, "Lu": 10.75, "O": 64.16, "Si": 2.87}, "how_its_cells_were_made": "The learned potential PET-MAD-S 1.6 cooled 6 melts of about 100 atoms (starting temperature 4400 to 4500 K) at 96 to 99 K/ps, with its pressure corrected to DFT's, to 45% of their starting temperature, and then to 300 K in a few ps. VASP, in r²SCAN+rVV10 without spin, then relaxed each glass's atoms and volume at 0 K. Springs kept the hot anions from pairing. So fast a quench leaves more disorder than a real glass has, and the composition may really crystallise or unmix.", "cell": "Number 4 of 6. One cell's values scatter about the glass's.", "atoms_in_the_cell": {"Hf": 18, "La": 4, "Lu": 10, "O": 63, "Si": 3}, "structure": {"method": "A learned potential's quench, last relaxed in r²SCAN+rVV10 by our DFT code.", "cubic_cell_side_angstrom": 11.02, "positions_angstrom": {"Hf": [[2.35, 10.74, 6.54], [3.48, 5.38, 5.59], [8.17, 4.79, 10.37], [2.3, 1.99, 4.13], [1.27, 7.66, 7.51], [7.84, 7.83, 0.97], [7.63, 5.93, 3.75], [0.27, 5.05, 10.76], [10.34, 10.33, 7.82], [5.36, 5.44, 0.84], [3.84, 10.14, 9.39], [10.79, 0.05, 3.25], [2.68, 10.81, 1.44], [5.64, 6.93, 8.89], [0.64, 2.69, 7.33], [2.49, 5.15, 2.27], [2.96, 4.41, 9.13], [5.29, 8.09, 5.9]], "La": [[9.71, 3.4, 2.69], [10.66, 7.09, 2.48], [8.78, 7.26, 7.92], [5.61, 1.9, 10.78]], "Lu": [[6.79, 4.64, 6.65], [2.0, 8.61, 4.39], [8.52, 9.08, 4.72], [0.12, 9.24, 10.82], [4.35, 2.33, 6.86], [5.03, 8.22, 2.79], [9.54, 1.52, 10.7], [7.6, 0.02, 2.08], [2.79, 7.27, 10.69], [5.44, 2.92, 3.47]], "O": [[7.14, 6.57, 5.52], [4.4, 4.14, 2.01], [2.32, 9.4, 10.85], [1.95, 6.32, 8.89], [0.8, 0.64, 7.63], [3.29, 9.4, 2.68], [10.75, 8.53, 8.72], [2.52, 9.17, 8.16], [8.83, 10.92, 3.87], [7.41, 3.95, 3.66], [2.21, 1.92, 6.22], [9.7, 5.49, 4.25], [0.65, 7.05, 0.26], [2.8, 1.59, 2.26], [10.85, 9.07, 3.83], [8.43, 7.68, 3.11], [0.24, 4.06, 5.93], [6.32, 9.02, 4.48], [10.65, 6.66, 6.51], [6.8, 6.59, 10.68], [6.16, 1.48, 2.09], [2.3, 4.81, 0.11], [9.82, 3.62, 0.17], [7.91, 8.92, 9.85], [9.78, 5.75, 9.55], [10.48, 10.95, 9.77], [3.82, 0.4, 7.76], [5.82, 10.73, 9.4], [6.53, 9.21, 1.57], [7.11, 5.43, 8.59], [6.86, 2.42, 7.1], [2.86, 4.16, 7.13], [4.35, 3.0, 9.05], [9.5, 1.21, 1.77], [4.41, 5.64, 9.99], [8.82, 5.87, 1.17], [7.72, 0.36, 10.93], [3.82, 6.7, 1.47], [0.76, 9.38, 6.39], [1.67, 10.98, 4.44], [8.06, 2.72, 9.43], [8.17, 0.28, 8.39], [9.0, 9.3, 6.73], [1.83, 6.77, 3.21], [2.65, 4.13, 4.06], [6.36, 6.51, 2.25], [4.79, 6.24, 7.13], [3.75, 0.49, 10.9], [9.51, 8.86, 1.07], [0.21, 2.0, 3.75], [8.87, 4.83, 6.66], [6.36, 8.28, 7.6], [4.24, 1.66, 4.72], [0.99, 3.57, 9.13], [0.69, 10.65, 1.51], [6.65, 3.96, 0.41], [2.24, 6.94, 5.94], [5.09, 4.05, 5.48], [4.49, 6.85, 4.45], [3.67, 9.32, 5.7], [4.56, 8.3, 9.87], [9.67, 2.05, 7.42], [0.5, 4.76, 1.87]], "Si": [[7.38, 10.42, 9.61], [8.14, 1.94, 7.97], [10.18, 5.24, 5.83]]}}, "density": {"method": "The volume that VASP's r²SCAN+rVV10 gave after the learned potential's quench.", "known_error": "It was 4% from the measured density (root mean square) in 45 oxide glasses and dense films.", "g_per_cm3": 8.2}, "thermal_conductivity": {"method": "Calculated by the harmonic theory of Allen and Feldman, in r²SCAN+rVV10 without spin, by our plane-wave PAW DFT code. That relaxed the cell's atoms again at its volume, to 0.003 eV/Å, and found its force constants by perturbation theory, at 500 eV and Γ. They were interpolated to 4×4×4 wavevectors, with the long-ranged forces of the Born charges. A mode's diffusivity sums its couplings to the others by the heat flux, and we gave that sum's delta function a Gaussian's standard deviation of 1.1 meV, which is four spacings of the lower half of the modes. The modes have Bose–Einstein statistics, and the structure is frozen at every temperature. Anharmonicity, the long free paths of sound waves, any electrons' heat and a film's interfaces are left out.", "known_error": "It usually reads low, and it failed its check on films. For about 55 bulk oxide glasses at room temperature, it gave a median 0.8 of the measured value, and 0.65 to 1.1 for eight in ten. About a quarter of those were measured as diffusivities, which we multiplied by our own heat capacities. For 19 oxide and nitride films the median was 0.8 too, but that range was 0.5 to 1.6, and it predicted the changes between one laboratory's films no better than assuming none. In–Zn and In–Ga–Zn oxides read 0.45 to 0.75, and no oxide of Hf or Zr could be checked. Other temperatures are nearly unchecked, and the cold values can be much lower still, as Si₃N₄'s was at 100 K.", "at_300_k_w_per_m_k": 0.726, "along_x_y_and_z_at_300_k_w_per_m_k": [0.731, 0.738, 0.709], "by_temperature_w_per_m_k": {"100 K": 0.388, "150 K": 0.517, "200 K": 0.611, "250 K": 0.679, "300 K": 0.726, "400 K": 0.785, "500 K": 0.817, "600 K": 0.836}}, "dielectric_response": {"method": "Perturbation theory in r²SCAN+rVV10 by our DFT code, on a shifted 2×2×2 mesh, with the ions' part from the harmonic modes at Γ. One soft mode can dominate that part in a cell.", "known_error": "These weren't themselves checked against measurements. In 356 oxide cells both constants were a median 2% above those of a method in VASP, whose static constant erred by about 25% against measured oxides. That one was 1.6 to 1.8 times too high for five of nine films with much La or Zr, and only 0.4 to 0.6 of the four highest measured constants, those of Nb₂O₅, SrTa₂O₆, LaLuO₃ and a bismuth borate.", "electronic_dielectric_constant": 3.9, "static_dielectric_constant": 17.3, "mean_born_charges_e": {"Hf": 4.78, "La": 4.13, "Lu": 3.65, "O": -2.37, "Si": 3.51}}, "run_times": ["r²SCAN+rVV10 relaxation, perturbation theory with a field and Allen–Feldman sums in our DFT code (98 atoms): 798 s on 16 vCPUs (AMD EPYC)."]}